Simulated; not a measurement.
{"formula": "MoCr2Si", "space_group": "Ama2", "property": "magnetic ground state among collinear orders", "method": {"name": "r²SCAN", "program": "dft", "known_error": "On metals of V to Ni other than oxides and halides in our tests, it told rightly whether a magnet has a net moment or is an antiferromagnet in 82 of 96, made strong magnets' net moments 14% too large on average, and gave moments to 13 of 22 that have no magnetic order. Its competing phases and elements may have used any of our builds. Put on one zero, their energies agreed within 0.13 meV per atom in nine of ten, but about one magnetic run in fifty ended in another state."}, "notes": ["The moments are spins alone, and a site's is that within a sphere whose radius is about 0.4 of its atom's shortest bond.", "A label such as Cr1 counts that element's sites, in the structure's order.", "r²SCAN puts the magnetic metals Cr, Fe and Co too low in energy beside many of their compounds, so one that has been made can seem unstable, most of all where that element is among its competing phases.", "Plain r²SCAN's moments in the antiferromagnetic metals that we tested were about right where the measured ones are large, but 1 to 2 μB too high where those are about 2 μB or less. Plain r²SCAN also gives moments, small or large, to many metals that have no magnetic order."], "caution": "Some of these results are doubtful; see the notes after them.", "values": {"magnetic_order": "antiferromagnetic", "kind_of_order_is_decided_in_this_method": true, "net_moment_μB_per_formula_unit": 0.0, "site_moments_μB": {"Cr1": [1.83, -1.83]}, "list_of_orders": [{"order": "spins opposed in all of the Cr1–Cr1 pairs at 2.30 Å, none at 4.61 Å and none at 4.65 Å", "energy_meV_per_magnetic_atom": -55}, {"order": "the ground state's order (spins opposed in all of the Cr1–Cr1 pairs at 2.30 Å, none at 4.61 Å and all at 4.65 Å)", "energy_meV_per_magnetic_atom": -54}, {"order": "spins opposed in all of the Cr2–Cr2 pairs at 2.84 Å (0.4 μB on only half of the Cr)", "energy_meV_per_magnetic_atom": -0.5}, {"order": "no moments", "energy_meV_per_magnetic_atom": 0}]}, "structure": {"cell": {"a": 4.635, "b": 6.623, "c": 6.627}, "sites": [["Mo", "4b", 0.25, 0.1257, 0], ["Cr", "4a", 0, 0, 0.3732], ["Cr", "4b", 0.25, 0.3722, 0.2474], ["Si", "4b", 0.25, 0.2413, 0.624]], "relaxed_in": "r²SCAN", "starting_structure": "a calculated one from the Open Quantum Materials Database"}, "ground_state": {"method": "r²SCAN", "program": "dft", "energy_above_hull_meV_per_atom": 64}, "notes_on_the_results": {"notes": ["By their coarse meshes of k-points, the list's energies can be several meV off.", "Spins are opposed in all of the Cr1–Cr1 pairs at 2.32 Å. The spins form alternating (110) layers, 1.9 Å apart.", "This is the lowest state found from 17 collinear starts. The list's distances and energies, per magnetic atom, are from rougher runs with fewer k-points, on the structure relaxed from parallel spins. With the two compared states relaxed and with the full k-points, this state lies 74 meV per magnetic atom below the state without moments. The order that is lowest in the list has no final run to set against this one, so the pattern of the opposed spins is in doubt. The atoms that count as magnetic here are half of the Cr."]}}